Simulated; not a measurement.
{"formula": "Pd2InBi", "space_group": "P4/mmm", "property": "optical response and colour of a metal", "method": {"name": "r²SCAN", "program": "dft", "known_error": "In our tests on 21 metals, its reflectance near 633 nm missed the measured one by 4 percentage points in the median, but by 19 to 28 in copper, TiN and AuAl₂, and in an earlier test by 38 in VN."}, "notes": ["The spectrum is that of independent particles, without local fields or spin–orbit coupling. The free electrons' damping isn't calculated, but taken as 0.1 eV. The transitions between bands are smeared by 0.1 eV, and their lifetimes, which would smooth peaks and dips, are left out.", "A reflectance is a flat surface's at normal incidence, and the colour is that of its mirror reflection in daylight. They and ε are means over polarisations. The film is free-standing and has that mean ε, and the sunlight is AM1.5G. The sphere is far smaller than the wavelength, and a value for a range is a mean over photon energy. The dip is the lowest clear local minimum from 390 to 750 nm, and its place is only rough.", "The lowest plasmon is taken as the first energy at which ε₁ rises through zero with an ε₂ under 2, or under 5 if that zero is sharp. The strongest peak of energy loss can lie far higher. Over 8 eV ε₁ often grazes zero, so the plasmon can be many eV wide, and another zero could have counted. Its energy hasn't been tested against measurement."], "structure": {"cell": {"a": 3.347, "c": 6.972}, "sites": [["Pd", "2g", 0, 0, 0.2137], ["In", "1c", 0.5, 0.5, 0], ["Bi", "1d", 0.5, 0.5, 0.5]], "relaxed_in": "r²SCAN", "starting_structure": "a calculated one from the Alexandria database"}, "values": {"unscreened_plasma_energy_of_free_electrons_eV": 6.22, "least_unscreened_plasma_energy_over_polarisations_eV": 5.64, "polarisation_of_plasmon_and_onset": "across c", "lowest_plasmon_eV": 11.15, "interband_onset_eV": null, "reflectance_percent": {"450 nm": 57, "550 nm": 62, "633 nm": 59, "650 nm": 57}, "permittivity_at_633_nm": {"ε1": -0.97, "ε2": 26}, "dip_in_reflectance": {"wavelength_nm": 690, "reflectance_percent": 55}, "interband_ε2": {"0.5 eV": 36, "0.75 eV": 29, "1 eV": 19, "1.25 eV": 23, "1.5 eV": 25, "2 eV": 26, "3 eV": 11, "5 eV": 8.3}, "plasmonic_quality_−ε1/ε2_at_633_nm": 0.04, "colour_CIELAB": {"L*": 82, "a*": -3, "b*": 4, "C*": 4}, "sunlight_absorbed_by_an_opaque_piece_percent": 36, "daylight_through_a_10_nm_film_percent": 20, "width_of_hyperbolic_range_eV": 0.0, "absorption_of_a_small_sphere_in_water_um2_per_um3": {"400 to 700 nm": 16, "700 to 1350 nm": 5.6}, "mean_interband_ε2_from_800_to_2500_nm": 26}, "ground_state": {"method": "r²SCAN", "program": "dft", "energy_above_hull_meV_per_atom": 91, "magnetic_order": "none"}, "notes_on_the_results": {"notes": ["The free electrons' plasma energy is 6.22 eV (6.5 across c and 5.6 along c). The plasmon is given for light polarised across c, where the crystal conducts best. That polarisation's ε₁ first rises through zero at 1.68 eV, but with an ε₂ of 18 that is too damped to count as a plasmon. The lowest zero that is sharp, or has little loss, is the plasmon at 11.15 eV.", "Up to 8 eV, the mean ε₂ of the transitions between bands has local peaks of 27 at 1.4 eV and 26 at 2.0 eV. For light polarised across c, the ε₂ of the transitions between bands is already over 1 at 0.3 eV, the lowest energy that is looked at, so no onset is given. A clear window, in which it stays under 1 just above the plasmon, is looked for only where the plasmon lies under 5 eV.", "At 633 nm, by axis, ε is 1.2 + 28i across c and −5.4 + 21i along c.", "The absorption of a small sphere of it in water has no strong, clear peak between 0.5 and 5 eV, but rises to 63 μm² per μm³ by 5 eV. The sphere's plasmon needs ε₁ near −3.5 and a small ε₂.", "From 1.00 eV to 1.36 eV, ε₁ is negative for one polarisation and positive for another, and that is the widest of several such stretches. But to count as hyperbolic it has to be larger in size than ε₂ in both, and no such range is 0.05 eV wide. Within that stretch it comes nearest at 1.20 eV, where ε is −14 + 16i across c and 8.8 + 35i along c."]}, "run_times": {"this_property": ["r²SCAN single point with independent-particle optics (4 atoms, 810 k-points, 405-point k-mesh for the optics, 67 bands, k·p interpolation between the k-points): 59 s on 4 vCPUs (Intel Xeon)."]}}